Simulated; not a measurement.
{"formula": "Sr5V3O12F", "space_group": "P6_3/m", "property": "relaxed structure and formation energy", "method": {"name": "r²SCAN", "program": "dft", "known_error": "On oxides and halides in our tests, it missed measured formation enthalpies by 0.07 eV per atom and volumes by 1% on average. Its competing phases and elements may have used any of our builds. Put on one zero, their energies agreed within 0.13 meV per atom in nine of ten, but about one magnetic run in fifty ended in another state."}, "notes": ["A learned potential took the relaxation's first steps, and DFT finished it. No distortion of lower symmetry was looked for, except any that an order of spins or orbitals brings, so the crystal may be unstable against one.", "The hull is built from a list of measured and predicted phases of these elements, in the same method. Most of those were relaxed by a learned potential and then loosely by DFT, which in a few left the potential's cell as it was.", "In our tests the cohesive energies of 22 transition metals missed by 0.4 eV per atom on average, and a compound carries its elements' errors in proportion.", "A label such as Sr1 counts that element's sites, in the structure's order.", "The formation energy is relative to fcc Sr (ferromagnetic in r²SCAN, unlike the real metal; the moments lower that metal by about 8 meV per Sr atom), bcc V, O₂ molecules and F₂ molecules.", "Our list of phases has no other structure of this formula, so none was compared.", "In our tests on thirteen oxides of pentavalent V, the gap in r²SCAN was from 13% narrower than the measured one to 30% wider, and more often wider."], "structure": {"cell": {"a": 10.008, "c": 7.43}, "sites": [["Sr", "4f", "1/3", "2/3", 0.0011], ["Sr", "6h", 0.0097, 0.2494, 0.25], ["V", "6h", 0.3991, 0.3678, 0.25], ["O", "6h", 0.1656, 0.6825, 0.25], ["O", "6h", 0.5297, 0.1268, 0.25], ["O", "12i", 0.0918, 0.3411, 0.5675], ["F", "2a", 0, 0, 0.25]], "relaxed_in": "r²SCAN", "before_relaxation": {"source": "a calculated one from the Materials Project", "space_group": "P6_3/m", "cell": {"a": 10.141, "c": 7.518}, "sites": [["Sr", "4f", "1/3", "2/3", 0.0006], ["Sr", "6h", 0.01, 0.249, 0.25], ["V", "6h", 0.3985, 0.3685, 0.25], ["O", "6h", 0.1684, 0.6842, 0.25], ["O", "6h", 0.5285, 0.1264, 0.25], ["O", "12i", 0.091, 0.3401, 0.5667], ["F", "2a", 0, 0, 0.25]]}}, "values": {"formation_energy_eV_per_atom": -3.228, "energy_above_hull_meV_per_atom": 0, "cohesive_energy_eV_per_atom": 5.99, "band_gap_eV": 4.42, "gap_is_direct": false, "least_direct_gap_eV": 4.43, "density_g_per_cm3": 4.13, "volume_Å3_per_atom": 15.35, "magnetic_order": "none", "dimensions_of_bonding": 3, "is_polar": false, "nearest_neighbours_Å": {"V–O": 1.7, "Sr–F": 2.45, "Sr–O": 2.51}, "neighbours": {"Sr1": "9 O (3 at 2.56, 3 at 2.61 and 3 at 2.97 Å)", "Sr2": "1 F at 2.45 Å and 6 O at 2.51 to 2.78 Å [distorted SrFO₆ pentagonal bipyramid]", "V": "4 O (2 at 1.70, 1 at 1.71 and 1 at 1.72 Å) [VO₄ tetrahedron, angles 106 to 113°]", "O1 and O2": "1 V at 1.71 to 1.72 Å and 3 Sr at 2.51 to 2.78 Å", "O3": "1 V at 1.70 Å and 3 Sr (1 at 2.52, 1 at 2.64 and 1 at 2.97 Å)", "F": "3 Sr at 2.45 Å"}, "shortest_distances_of_other_pairs_Å": {"Sr–V": 3.29, "Sr–Sr": 3.7}, "lowest_mixture_of_other_formulas": [{"formula": "Sr3V2O8", "space_group": "R-3m", "share_of_atoms": 0.929, "formation_energy_eV_per_atom": -3.125, "structure_is_from": "the Materials Project"}, {"formula": "SrF2", "space_group": "Fm-3m", "share_of_atoms": 0.071, "formation_energy_eV_per_atom": -4.24, "structure_is_from": "the Materials Project"}], "energy_above_that_mixture_meV_per_atom": -23}, "notes_on_the_results": {"notes": ["Through its 9 O, Sr1 shares faces with 2 Sr, edges with 6 Sr and 3 V, and corners with 3 V. Through its 6 O and 1 F, Sr2 shares edges with 4 Sr and 1 V, and corners with 6 Sr and 4 V. Through its 4 O, V shares edges with 3 Sr, and corners with 6 Sr.", "The relaxed crystal is itself among the listed phases, one from the Materials Project, and the Materials Project or the COD lists a sample in its space group.", "No moments survive from a start with parallel spins.", "The band gap is indirect, from a point near k = (0.17, 0.08, 0) to a point near k = (0, 0, 0.28). At their nearest, the two edges' k-points lie 0.28 Å⁻¹ apart. The least direct gap lies at a point near k = (0.12, 0, 0). Here k is in the reciprocal axes of the conventional cell."]}, "run_times": {"relaxation_and_ground_state": ["The learned potential PET-OMat, first guess at the structure, which DFT may not use (42 atoms): 10 s on 4 vCPUs (Intel Xeon).", "r²SCAN single point, 2 runs (42 atoms): 13 s (80 k-points) and 15 s (3×3×3 k-mesh, spin-polarised) on 16 vCPUs (AMD EPYC).", "r²SCAN relaxation (42 atoms, 3×3×3 k-mesh, 6 steps): 13 s on 16 vCPUs (AMD EPYC).", "r²SCAN single point with band energies, 3 runs (42 atoms, 3×3×3 k-mesh): from 13 s (bands at 14 k-points) to 23 s (bands at 47 k-points) on 16 vCPUs (AMD EPYC), summing to 55 s.", "Together these used 26 vCPU-minutes."]}}